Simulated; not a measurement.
{"formula": "C12H8BrCuN2", "space_group": "P-1", "property": "electric field gradients and quadrupole couplings", "method": {"name": "r²SCAN+rVV10", "program": "dft", "known_error": "In our tests on 74 crystals, 83 quadrupole couplings of various elements lay typically 10% from the measured ones, and within 25% four times in five, though small ones can be far off."}, "notes": ["The gradients are for atoms at rest. Vzz is the tensor's principal value of largest size. A coupling is the size of eQVzz/h, for the isotope's tabulated quadrupole moment Q (Stone, IAEA, INDC(NDS)-0833, 2021). A site's number counts its element's sites in the structure's order.", "Our tests had no ²H, and no ¹⁴N in a molecule. Where water or a CH₃, NH₃ or NH₄ group turns, a measured coupling is an average, and can be far smaller.", "The remaining notes are on the crystal's structure and ground state.", "r²SCAN+rVV10 puts Cu's and Ag's filled d levels too high, so such a compound's gap is typically 0.6 to 1.1 eV too narrow, and can close."], "caution": "Some of these results are doubtful; see the notes after them.", "structure": {"cell": {"a": 7.119, "b": 8.788, "c": 9.349, "alpha": 83.82, "beta": 82.63, "gamma": 71.26}, "sites": [["N", "2i", 0.1564, 0.3456, 0.2699], ["N", "2i", 0.3148, 0.1987, 0.9267], ["H", "2i", 0.0716, 0.7546, 0.6975], ["H", "2i", 0.129, 0.0572, 0.9633], ["H", "2i", 0.1581, 0.3128, 0.6864], ["H", "2i", 0.3055, 0.8745, 0.7703], ["H", "2i", 0.3866, 0.4432, 0.2574], ["H", "2i", 0.4053, 0.0697, 0.3848], ["H", "2i", 0.4004, 0.4214, 0.5252], ["H", "2i", 0.4786, 0.6788, 0.121], ["Cu", "2i", 0.1529, 0.356, 0.0611], ["C", "2i", 0.0278, 0.2654, 0.5067], ["C", "2i", 0.032, 0.2815, 0.356], ["C", "2i", 0.1177, 0.7935, 0.4101], ["C", "2i", 0.162, 0.3182, 0.5699], ["C", "2i", 0.2521, 0.8348, 0.3421], ["C", "2i", 0.2591, 0.0733, 0.8978], ["C", "2i", 0.2873, 0.3934, 0.3314], ["C", "2i", 0.294, 0.3805, 0.4798], ["C", "2i", 0.3571, 0.9735, 0.7884], ["C", "2i", 0.4156, 0.8727, 0.262], ["C", "2i", 0.4772, 0.2221, 0.8506], ["C", "2i", 0.481, 0.9979, 0.2951], ["Br", "2i", 0.2043, 0.6211, 0.9665]], "relaxed_in": "r²SCAN+rVV10", "starting_structure": "a measured one from the Crystallography Open Database"}, "values": {"sites": {"N1": {"Vzz_1e21_V_per_m2": -6.96, "asymmetry": 0.25, "isotope": "14N", "quadrupole_coupling_size_MHz": 3.44, "highest_NQR_line_MHz": 2.79}, "N2": {"Vzz_1e21_V_per_m2": -6.83, "asymmetry": 0.25, "isotope": "14N", "quadrupole_coupling_size_MHz": 3.38, "highest_NQR_line_MHz": 2.74}, "H1": {"Vzz_1e21_V_per_m2": 2.79, "asymmetry": 0.08, "isotope": "2H", "quadrupole_coupling_size_MHz": 0.193, "highest_NQR_line_MHz": 0.149}, "H2": {"Vzz_1e21_V_per_m2": 2.85, "asymmetry": 0.08, "isotope": "2H", "quadrupole_coupling_size_MHz": 0.197, "highest_NQR_line_MHz": 0.152}, "H3": {"Vzz_1e21_V_per_m2": 2.83, "asymmetry": 0.05, "isotope": "2H", "quadrupole_coupling_size_MHz": 0.196, "highest_NQR_line_MHz": 0.149}, "H4": {"Vzz_1e21_V_per_m2": 2.86, "asymmetry": 0.06, "isotope": "2H", "quadrupole_coupling_size_MHz": 0.198, "highest_NQR_line_MHz": 0.151}, "H5": {"Vzz_1e21_V_per_m2": 2.76, "asymmetry": 0.08, "isotope": "2H", "quadrupole_coupling_size_MHz": 0.191, "highest_NQR_line_MHz": 0.147}, "H6": {"Vzz_1e21_V_per_m2": 2.87, "asymmetry": 0.04, "isotope": "2H", "quadrupole_coupling_size_MHz": 0.199, "highest_NQR_line_MHz": 0.151}, "H7": {"Vzz_1e21_V_per_m2": 2.91, "asymmetry": 0.06, "isotope": "2H", "quadrupole_coupling_size_MHz": 0.201, "highest_NQR_line_MHz": 0.154}, "H8": {"Vzz_1e21_V_per_m2": 2.71, "asymmetry": 0.09, "isotope": "2H", "quadrupole_coupling_size_MHz": 0.188, "highest_NQR_line_MHz": 0.145}, "Cu": {"Vzz_1e21_V_per_m2": -4.8, "asymmetry": 0.51, "Vzz_axis": "at 24° to its shortest bond (to N)", "isotope": "63Cu", "quadrupole_coupling_size_MHz": 25.5, "highest_NQR_line_MHz": 13.3}, "C1": {"Vzz_1e21_V_per_m2": 2.02, "asymmetry": 0.93}, "C2": {"Vzz_1e21_V_per_m2": 2.69, "asymmetry": 0.81}, "C3": {"Vzz_1e21_V_per_m2": -2.09, "asymmetry": 0.08}, "C4": {"Vzz_1e21_V_per_m2": 3.4, "asymmetry": 0.17}, "C5": {"Vzz_1e21_V_per_m2": -2.17, "asymmetry": 0.12}, "C6": {"Vzz_1e21_V_per_m2": 2.79, "asymmetry": 0.93}, "C7": {"Vzz_1e21_V_per_m2": 2.73, "asymmetry": 0.95}, "C8": {"Vzz_1e21_V_per_m2": 2.92, "asymmetry": 0.14}, "C9": {"Vzz_1e21_V_per_m2": 3.09, "asymmetry": 0.02}, "C10": {"Vzz_1e21_V_per_m2": -1.94, "asymmetry": 0.99}, "C11": {"Vzz_1e21_V_per_m2": 2.92, "asymmetry": 0.87}, "C12": {"Vzz_1e21_V_per_m2": 3.33, "asymmetry": 0.19}, "Br": {"Vzz_1e21_V_per_m2": -12.9, "asymmetry": 0.93, "isotope": "79Br", "quadrupole_coupling_size_MHz": 96.2, "highest_NQR_line_MHz": 54.6}}}, "ground_state": {"method": "r²SCAN+rVV10", "program": "dft", "energy_above_hull_meV_per_atom": 307, "magnetic_order": "none"}, "notes_on_the_results": {"notes": ["By Löwdin's projections, Cu's d orbitals hold 9.75 electrons, and dxy + dx²−y² − (dxz + dyz)/2 − dz² is +0.13, with z along the axis of Vzz. These counts move charge from anions to cations, so they compare only between sites with like neighbours, and to about 0.03 electron. A positive imbalance makes Vzz more positive, but uneven p orbitals, which aren't counted, often outweigh it.", "Where the asymmetry is near 1, Vzz's sign and axis say little.", "The remaining notes are on the crystal's structure and ground state.", "Its volume ends 5% smaller than in the measured structure from which it began. The calculation leaves out thermal and zero-point expansion."]}, "run_times": {"this_property": ["r²SCAN+rVV10 single point with electric field gradients (48 atoms, 72 k-points): 27 s on 16 vCPUs (AMD EPYC).", "r²SCAN+rVV10 single point (48 atoms, 72 k-points): 41 s on 16 vCPUs (AMD EPYC).", "Together these used 18 vCPU-minutes."]}}